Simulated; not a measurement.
{"formula": "ZnInMoF6", "space_group": "P312", "property": "orbital make-up of the electronic states", "method": {"name": "r²SCAN+U (U = 2.7 eV on Mo), with Löwdin's projections of the states", "program": "our DFT code", "known_error": "In our tests on eleven compounds of Cr to Ni, VASP's U, which acts on other orbitals than our DFT code's, gave the d states 1 to 9 points more of the valence edge, in one made the lowest empty state another band's, and moved the d states' centre up by up to 0.4 eV and the anion's p down by up to 0.6 in the five where those were compared, while another choice of orbitals often changes a share by 10 to 60% of itself."}, "notes": ["Our DFT code projects the states on free atoms' orbitals, made orthogonal by Löwdin's method, and our own script averages over energy, so counts and shares are approximate.", "A shell's centre is the mean energy of the middle 80% of its filled states, over all its element's atoms, and its marks are the means around their 10% and 90% points. Its count includes its share of the bonds, so a formally empty shell has one too.", "What a shell has below the lowest energy that is counted, as in the 2s bands of N, O and F, is left out, so its count can be short.", "In our tests against measurement (in arXiv:1505.05245 and arXiv:2007.11150), r²SCAN put the d states of Zn and Cd 1.6 to 3.2 eV too high.", "Energies are from the valence-band top, and states are counted down to −12 eV, or −17 for Zn 3d and In 5s. A shell may have gaps between its marks, so its centre is a mean and needn't be a level. Weight in a distant band can pull a mark far out, and the centre too.", "The U lowers the filled states of the shell that it acts on and raises the empty ones, so these figures depend on its size.", "The shares of the highest filled and the lowest empty state are means over any states that are degenerate with them. Those within 0.3 eV can differ, since a flatter band nearby can outweigh that state.", "The rest of the states lies in shells that aren't named, such as most elements' outer s, or in no orbital, as between the atoms. Most metals' empty p shells aren't projected on, so their neighbours' counts and shares take in part of that weight.", "These states are calculated without spin–orbit coupling, which would split In 5p.", "The remaining notes are on the crystal's structure and ground state.", "The gap in r²SCAN+U may be too narrow, but a U on Mo or W can also open a gap in a crystal that is really a metal.", "r²SCAN+U can choose the wrong magnetic order, or give one to a crystal that really has none."], "caution": "The crystal's structure or ground state is in some doubt; see the notes after the results.", "values": {"filled_shells": {"Zn 3d": {"electrons_per_atom": 10.0, "centre_eV": -5.1, "lower_mark_eV": -6.5, "upper_mark_eV": -3.0}, "In 5s": {"electrons_per_atom": 1.9, "centre_eV": -1.19, "lower_mark_eV": -5.2, "upper_mark_eV": -0.3}, "In 5p": {"electrons_per_atom": 0.3, "centre_eV": -4.8, "lower_mark_eV": -6.5, "upper_mark_eV": -2.0}, "Mo 4d": {"electrons_per_atom": 3.8, "centre_eV": -2.78, "lower_mark_eV": -6.5, "upper_mark_eV": -0.5}, "F 2p": {"electrons_per_atom": 5.7, "centre_eV": -4.8, "lower_mark_eV": -6.4, "upper_mark_eV": -3.2}}, "shares_within_0.3_eV_of_the_valence_band_top_percent": {"In 5s": 34, "Mo 4d": 33, "F 2p": 29, "Zn 3d": 1, "the rest": 3}, "shares_within_0.3_eV_of_the_conduction_band_bottom_percent": {"In 5p": 58, "Mo 4d": 16, "F 2p": 5, "In 5s": 1, "the rest": 21}, "shares_of_the_highest_filled_state_percent": {"Mo 4d": 34, "In 5s": 32, "F 2p": 31, "the rest": 2}, "shares_of_the_lowest_empty_state_percent": {"In 5p": 64, "Mo 4d": 11, "F 2p": 4, "the rest": 21}, "other_spins_edge_below_the_valence_band_top_eV": 0.35, "other_spins_edge_above_the_conduction_band_bottom_eV": 0.12, "top_and_bottom_have_opposite_spins": false}, "structure": {"cell": {"a": 5.499, "c": 5.883}, "sites": [["Zn", "1a", 0, 0, 0], ["In", "1d", "1/3", "2/3", 0.5], ["Mo", "1e", "2/3", "1/3", 0], ["F", "6l", 0.3293, 0.0308, 0.1842]], "relaxed_in": "r²SCAN+U (U = 2.7 eV on Mo)", "starting_structure": "a calculated one from the Alexandria database"}, "ground_state": {"method": "r²SCAN+U", "program": "our DFT code", "energy_above_hull_meV_per_atom": 63, "magnetic_order": "ferromagnetic", "kind_of_order_is_decided_in_this_method": false}, "notes_on_the_results": {"notes": ["The remaining notes are on the crystal's structure and ground state.", "The lowest calculated mixture of competing phases rests on the fitted energy of Mo, with which that metal's compounds are usually off by 0.1 eV for each of its atoms, and seldom by over 0.3. Alloys and other metal-rich compounds of Mo are left out in r²SCAN+U, and one of them might lower the mixture.", "The magnetic order is undecided, since the lowest states are too close to rank with confidence.", "The gap depends on the order: in r²SCAN+U and on the same k-points, another state, with opposed spins and no net moment, has a gap that is 0.21 eV wider."]}, "run_times": {"this_property": ["Our DFT code, r²SCAN+U single point with density of states (9 atoms, 180 k-points, 1,440-point k-mesh for the density of states, spin-polarised): 34 s on 16 vCPUs (AMD EPYC)."]}}